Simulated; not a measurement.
{"formula": "ZnGeAsP", "space_group": "R3m", "property": "surface energy and work function", "of": {"face": "(1 0 -1 1)", "terminations": ["As, with Ge at 1.30 Å beneath it as cut", "Zn, with P at 1.20 Å beneath it as cut"]}, "method": {"name": "r²SCAN on a slab", "program": "dft", "known_error": "In our r²SCAN tests, work functions were 0.2 eV too low on average and up to 0.7 (37 faces of 16 crystals), and five elements' mean surface energies within 21% of measurement; compounds' are untested."}, "notes": ["The surface stress is rough: in our test on one face of a metal, it went from 0.8 to 1.9 N/m with the mesh and the thickness.", "The cut breaks 3.9 Ge–As (2.50 Å), 3.9 Zn–As (2.57 Å) and 3.9 Zn–P (2.32 Å) bonds per nm², for the two new faces together.", "The slab's two sides differ, so its energy and stress are their means, and any pair of numbers is in the order of the terminations.", "The slab is bare and stoichiometric. A learned potential (PET-OMat) chose its cut and starting positions, from which r²SCAN relaxed it, with its middle held. A reconstruction may have been missed, and no other thickness was tried."], "caution": "Some of these results are doubtful; see the notes after them.", "structure": {"cell": {"a": 3.927, "c": 19.224}, "sites": [["Zn", "3a", 0, 0, 0], ["Ge", "3a", 0, 0, 0.4774], ["As", "3a", 0, 0, 0.8661], ["P", "3a", 0, 0, 0.3593]], "relaxed_in": "r²SCAN", "starting_structure": "a calculated one from the Alexandria database", "slab": {"atoms": 40, "thickness_A": 16.7, "surface_cell": {"a": 6.8, "b": 7.85, "gamma": 73.2}}}, "values": {"mean_surface_energy_J_per_m2": 1.02, "work_function_eV": [5.19, 4.65], "mean_tensile_surface_stress_averaged_over_directions_N_per_m": 1.5, "outer_atoms_move_out_from_slab_middle_A": [{"As": -0.29}, {"Zn": -0.79}]}, "ground_state": {"method": "r²SCAN", "program": "dft", "energy_above_hull_meV_per_atom": 48, "magnetic_order": "none"}, "notes_on_the_results": {"notes": ["Relaxing forms new As–P bonds of 2.31 Å, and doubles the face's cell.", "It moves As atoms by up to 1.3 Å, so the values are of a face that has rearranged, and may no longer end as it was cut.", "Another cut of this face gives 0.92 J/m², as the mean of its two sides.", "Another cut of this face gives 0.97 J/m², as the mean of its two sides.", "The remaining notes are on the crystal's structure and ground state.", "Another structure of this formula, one from the Materials Project in space group I2_12_12_1, lies 41 meV per atom below the crystal.", "The ground state's bands, in r²SCAN, touch or overlap only slightly, and that functional can close a real gap."]}, "run_times": {"this_property": ["The learned potential PET-OMat, first guess at the structure, which DFT may not use (4 atoms): 8 s on 4 vCPUs (AMD EPYC).", "The learned potential PET-OMat, screening and relaxations of candidate slabs, 3 runs (at most 112 atoms): from 53 s (1 face) to 2.4 min (12 faces) on 16 vCPUs (AMD EPYC), summing to 4.6 min.", "r²SCAN relaxation in a fixed cell (8 atoms, 100 k-points, cell with vacuum, 5 steps): 15 s on 4 vCPUs (AMD EPYC).", "r²SCAN relaxation in a fixed cell, 4 runs (cell with vacuum): from 36 s (20 atoms, 60 k-points, 5 steps) to 2.1 min (40 atoms, 30 k-points, 8 steps) on 16 vCPUs, summing to 6.8 min.", "r²SCAN single point, 3 runs: from 11 s (8 atoms, 196 k-points, cell with vacuum) to 57 s (4 atoms, 2,352 k-points) on 4 vCPUs (AMD EPYC), summing to 94 s.", "r²SCAN single point, 5 runs: from 33 s (8 atoms, 1,120 k-points) to 1.9 min (40 atoms, 56 k-points, cell with vacuum) on 16 vCPUs, summing to 5.9 min.", "Together these used 4.7 vCPU-hours.", "These runs were for 5 cuts of its faces together."]}}